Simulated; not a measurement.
{"formula": "Hf2ZrNi4As4", "space_group": "Pm", "property": "orbital make-up of the electronic states", "method": {"name": "r²SCAN, with Löwdin's projections of the states", "program": "our DFT code", "known_error": "In our tests on 61 crystals, our DFT code and VASP agreed within 0.05 eV on a centre and 1 point on a share nine times in ten, but another choice of orbitals often changes a share by 10 to 60% of itself, and typically moves a centre by 0.1 eV, or by 0.3 for an early metal's d and 0.7 for a metal's p."}, "notes": ["Our DFT code projects the states on free atoms' orbitals, made orthogonal by Löwdin's method, and our own script averages over energy, so counts and shares are approximate.", "A shell's centre is the mean energy of the middle 80% of its filled states, over all its element's atoms, and its marks are the means around their 10% and 90% points. Its count includes its share of the bonds, so a formally empty shell has one too.", "Energies are from the Fermi level, and states are counted down to −12 eV, or −17 for Hf 5d, Zr 4d, As 4s and As 4p. A shell may have gaps between its marks, so its centre is a mean and needn't be a level. Weight in a distant band can pull a mark far out, and the centre too.", "Densities of states are of both spins, and are converged to about 5%, except beside narrow peaks and in dips. Those at the Fermi level are averaged over about 0.1 eV, so beside a steep edge they take in its tail.", "The rest of the states lies in shells that aren't named, such as most elements' outer s, or in no orbital, as between the atoms. Most metals' empty p shells aren't projected on, so their neighbours' counts and shares take in part of that weight.", "These states are calculated without spin–orbit coupling, which would split Hf 5d."], "structure": {"cell": {"a": 6.393, "b": 3.802, "c": 7.194, "beta": 90.16}, "sites": [["Hf", "1a", 0, 0, 0], ["Hf", "1a", 0.4906, 0, 0.866], ["Zr", "1b", 0.5421, 0.5, 0.4871], ["Ni", "1a", 0.4012, 0, 0.2367], ["Ni", "1a", 0.8774, 0, 0.6225], ["Ni", "1b", 0.1702, 0.5, 0.7397], ["Ni", "1b", 0.6572, 0.5, 0.1162], ["As", "1a", 0.2437, 0, 0.5487], ["As", "1a", 0.7843, 0, 0.3033], ["As", "1b", 0.2775, 0.5, 0.0773], ["As", "1b", 0.788, 0.5, 0.8011]], "relaxed_in": "r²SCAN", "starting_structure": "a calculated one from the Open Quantum Materials Database"}, "values": {"filled_shells": {"Hf 5d": {"electrons_per_atom": 3.2, "centre_eV": -3.34, "lower_mark_eV": null, "upper_mark_eV": -0.8}, "Zr 4d": {"electrons_per_atom": 3.2, "centre_eV": -3.13, "lower_mark_eV": -7.9, "upper_mark_eV": -0.8}, "Ni 3d": {"electrons_per_atom": 8.9, "centre_eV": -2.31, "lower_mark_eV": -4.1, "upper_mark_eV": -1.0}, "As 4s": {"electrons_per_atom": 1.5, "centre_eV": -12.32, "lower_mark_eV": -13.3, "upper_mark_eV": -8.6}, "As 4p": {"electrons_per_atom": 3.8, "centre_eV": -4.53, "lower_mark_eV": -6.7, "upper_mark_eV": -1.6}}, "states_at_the_fermi_level_per_eV_per_atom": 0.16, "mean_states_per_eV_per_atom_in_ranges_from_the_fermi_level": {"−1.5 to 0 eV": 0.63, "−0.3 to 0 eV": 0.16, "0 to 0.3 eV": 0.47, "0 to 1.5 eV": 0.47}, "shares_at_the_fermi_level_percent": {"Ni 3d": 39, "Hf 5d": 26, "As 4p": 15, "Zr 4d": 14, "As 4s": 1, "the rest": 5}, "states_at_the_fermi_level_per_eV_per_atom_of_its_element": {"Hf 5d": 0.23, "Zr 4d": 0.24, "Ni 3d": 0.17, "As 4s": 0.006, "As 4p": 0.064}}, "ground_state": {"method": "r²SCAN", "program": "our DFT code", "energy_above_hull_meV_per_atom": 21, "magnetic_order": "none"}, "notes_on_the_results": {"notes": ["Part of Hf 5d lies far down, among the s bands, which pull its lower mark down to −8.9 eV, so that isn't given as a value.", "Within 1.5 eV of the Fermi level the density of states, per eV and atom and averaged over about 0.1 eV, is highest (1.07) at −0.70 eV. Within 1.5 eV of the Fermi level it is lowest (0.13) at −0.05 eV."]}, "run_times": {"this_property": ["Our DFT code, r²SCAN single point with density of states (11 atoms, 270 k-points, 1,683-point k-mesh for the density of states): 1.9 min on 16 vCPUs (AMD EPYC)."]}}